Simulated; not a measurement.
{"formula": "Sr2MgBiSb", "space_group": "Cmc2_1", "property": "refractive index and optical absorption", "method": {"name": "r²SCAN with spin–orbit coupling, by independent particles, with the shift that would give HSE06's gap without the coupling, and without excitons, local fields or phonons", "program": "dft", "known_error": "In our tests it missed 15 measured gaps of compounds of Tl, Pb or Bi by 0.4 eV on average, mostly too low, and eight refractive indices were 4% too high."}, "notes": ["Each transition is smeared by 0.1 eV, which limits how well an onset is placed.", "The remaining notes are on the crystal's structure and ground state.", "Without spin–orbit coupling, the gap in r²SCAN+rVV10 of a compound of Pb, Bi or Po can be far wider than the real one, as it is in PbTe and Bi₂Te₃.", "With spin–orbit coupling a gap in r²SCAN+rVV10 is usually too narrow, so it needn't be nearer the real one than the gap without."], "caution": "Some of these results are doubtful; see the notes after them.", "structure": {"cell": {"a": 4.802, "b": 17.878, "c": 8.069}, "sites": [["Sr", "4a", 0, 0.0297, 0], ["Sr", "4a", 0, 0.2056, 0.3367], ["Mg", "4a", 0, 0.4046, 0.1571], ["Bi", "4a", 0, 0.4336, 0.7879], ["Sb", "4a", 0, 0.1708, 0.7431]], "relaxed_in": "r²SCAN+rVV10", "starting_structure": "a calculated one from the Open Quantum Materials Database"}, "values": {"refractive_index_at_long_wavelengths": 3.06, "electronic_permittivity": 9.39, "refractive_index_at_589_nm": 3.88, "refractive_index_at_589_nm_by_polarisation": {"along a": 3.68, "along b": 4.01, "along c": 3.95}, "birefringence_at_long_wavelengths": 0.013, "birefringence_at_589_nm": 0.325, "abbe_number": null, "onset_of_direct_absorption_at_1_per_μm_eV": 1.28, "onset_above_band_gap_eV": 0.37, "onset_of_direct_absorption_at_10_per_μm_eV": 2.08, "direct_absorption_at_589_nm_per_μm": 11, "efficiency_of_an_ideal_solar_cell_0.5_μm_thick_by_direct_absorption_percent": 21.4}, "ground_state": {"method": "r²SCAN+rVV10", "program": "dft", "energy_above_hull_meV_per_atom": 1, "magnetic_order": "none"}, "notes_on_the_results": {"notes": ["Every transition is moved up by 0.15 eV, which without the coupling would make the least direct gap 1.48 eV, as in HSE06. The coupling narrows r²SCAN's least direct gap by 0.38 eV, to 0.94 eV, which the shift makes 1.10 eV. It narrows r²SCAN's band gap by 0.39 eV, and the same change turns the 1.30 eV in HSE06 into 0.91 eV.", "Some polarisation reaches 1 per μm at 1.15 eV, and at 1.40 eV all of them do, a spread of 0.25 eV. By axis, it is first reached at 1.15 eV along a, 1.40 eV along b and 1.27 eV along c. In between, the strongest absorption falls back to 1.5 per μm, at 1.39 eV.", "Up to 8 eV, the mean ε₂, smoothed, has a peak of 15 at 3.2 eV.", "Light of 589 nm lies above the direct gap, so the index there is the real part of a complex one, which we haven't tested and which can change fast with the wavelength. The mean index rises by 0.3444 from 656 to 486 nm, for an Abbe number of 8.4, which doesn't count, since the crystal absorbs at or near those wavelengths.", "Sunlight (AM1.5G) offers 52.1 mA/cm² above the band gap of 0.91 eV, of which a film 500 nm thick on a mirror, with no reflection at its front, absorbs 37.7 by direct transitions. With only the radiative loss of a perfect absorber with that gap, a film's efficiency would be 21.4%.", "Without the coupling, by the same functional and shift, absorption would reach 1 per μm at 1.61 eV, which is 0.31 eV above its band gap of 1.30 eV; the spread between polarisations would be 0.12 eV; at 589 nm the absorption would be 5.3 per μm and the index 3.84; a film's efficiency would be 23.6%."]}, "run_times": {"this_property": ["r²SCAN single point, 2 runs (10 atoms): 13 s (36 k-points) and 25 s (144 k-points) on 4 vCPUs (AMD EPYC).", "r²SCAN single point with band energies, 6 runs (10 atoms, 36 k-points): from 14 s (bands at 8 k-points) to 31 s (bands at 48 k-points) on 4 vCPUs (AMD EPYC), summing to 1.9 min.", "HSE06 single point with band energies (10 atoms, 48 k-points, bands at 2 k-points): 48 s on 16 vCPUs (AMD EPYC).", "r²SCAN+SOC single point with band energies (10 atoms, 36 k-points, with a search for the band edges over many further k-points): 21 s on 16 vCPUs (AMD EPYC).", "r²SCAN+SOC single point with independent-particle optics (10 atoms, 80 k-points, 2,160-point k-mesh for the optics, 160 empty bands): 40 min on 32 vCPUs (AMD EPYC).", "r²SCAN single point with independent-particle optics (10 atoms, 80 k-points, 2,160-point k-mesh for the optics, 80 empty bands): 5.4 min on 16 vCPUs (AMD EPYC).", "r²SCAN single point with independent-particle optics (10 atoms, 48 k-points, 80 empty bands): 8.2 min on 4 vCPUs (AMD EPYC).", "Together these used 24 vCPU-hours."]}}